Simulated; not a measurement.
{"formula": "Ru2HfIn", "space_group": "P4/mmm", "property": "orbital make-up of the electronic states", "method": {"name": "r²SCAN, with Löwdin's projections of the states", "program": "our DFT code", "known_error": "In our tests on 61 crystals, our DFT code and VASP agreed within 0.05 eV on a centre and 1 point on a share nine times in ten, but another choice of orbitals often changes a share by 10 to 60% of itself, and typically moves a centre by 0.1 eV, or by 0.3 for an early metal's d and 0.7 for a metal's p."}, "notes": ["Our DFT code projects the states on free atoms' orbitals, made orthogonal by Löwdin's method, and our own script averages over energy, so counts and shares are approximate.", "A shell's centre is the mean energy of the middle 80% of its filled states, over all its element's atoms, and its marks are the means around their 10% and 90% points. Its count includes its share of the bonds, so a formally empty shell has one too.", "Energies are from the Fermi level, and states are counted down to −12 eV, or −17 for Hf 5d, In 5s and In 5p. A shell may have gaps between its marks, so its centre is a mean and needn't be a level. Weight in a distant band can pull a mark far out, and the centre too.", "Densities of states are of both spins, and are converged to about 5%, except beside narrow peaks and in dips. Those at the Fermi level are averaged over about 0.1 eV, so beside a steep edge they take in its tail.", "The rest of the states lies in shells that aren't named, such as most elements' outer s, or in no orbital, as between the atoms. Most metals' empty p shells aren't projected on, so their neighbours' counts and shares take in part of that weight.", "These states are calculated without spin–orbit coupling, which would split Hf 5d and In 5p."], "values": {"filled_shells": {"Ru 4d": {"electrons_per_atom": 7.5, "centre_eV": -1.97, "lower_mark_eV": -3.9, "upper_mark_eV": -0.5}, "Hf 5d": {"electrons_per_atom": 2.8, "centre_eV": -2.68, "lower_mark_eV": -4.9, "upper_mark_eV": -0.9}, "In 5s": {"electrons_per_atom": 1.0, "centre_eV": -6.63, "lower_mark_eV": -8.1, "upper_mark_eV": -3.9}, "In 5p": {"electrons_per_atom": 2.2, "centre_eV": -3.16, "lower_mark_eV": -5.8, "upper_mark_eV": -1.0}}, "states_at_the_fermi_level_per_eV_per_atom": 0.5, "mean_states_per_eV_per_atom_in_ranges_from_the_fermi_level": {"−1.5 to 0 eV": 1.16, "−0.3 to 0 eV": 0.78, "0 to 0.3 eV": 0.45, "0 to 1.5 eV": 0.23}, "shares_at_the_fermi_level_percent": {"Ru 4d": 61, "Hf 5d": 20, "In 5p": 8, "In 5s": 1, "the rest": 10}, "states_at_the_fermi_level_per_eV_per_atom_of_its_element": {"Ru 4d": 0.61, "Hf 5d": 0.39, "In 5s": 0.012, "In 5p": 0.17}}, "structure": {"cell": {"a": 4.489, "c": 3.271}, "sites": [["Ru", "2e", 0, 0.5, 0.5], ["Hf", "1a", 0, 0, 0], ["In", "1c", 0.5, 0.5, 0]], "relaxed_in": "r²SCAN", "starting_structure": "a calculated one from the Alexandria database"}, "ground_state": {"method": "r²SCAN", "program": "our DFT code", "energy_above_hull_meV_per_atom": 32, "magnetic_order": "none"}, "notes_on_the_results": {"notes": ["Within 1.5 eV of the Fermi level the density of states, per eV and atom and averaged over about 0.1 eV, is highest (1.39) at the lower end of that range. Within 1.5 eV of the Fermi level it is lowest (0.086) at +0.85 eV."]}, "run_times": {"this_property": ["Our DFT code, r²SCAN single point with density of states (4 atoms, 704 k-points, 4,500-point k-mesh for the density of states): 39 s on 4 vCPUs (Intel Xeon)."]}}